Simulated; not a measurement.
{"step": "the O vacancy + H₂ → 2 H on its cations", "site": "a vacancy of O", "place": "1.5 Å into the amorphous Al₂O₃ from interface 1, monolayer MoS₂ under amorphous Al₂O₃", "stack": "amorphous Al₂O₃ on monolayer MoS₂", "series": ["the reactions of one O vacancy (at O134, a vacancy of O) in a stack of amorphous Al₂O₃ on monolayer MoS₂, by the reagent", "the step the O vacancy + H₂ → 2 H on its cations, at the O vacancy of amorphous Al₂O₃ in a stack of amorphous Al₂O₃ on monolayer MoS₂, by its depth at interface 1, monolayer MoS₂ under amorphous Al₂O₃"], "model": "The clean cell has 210 atoms and is 12.7 × 11.0 Å in the plane. It repeats 6 Å of monolayer MoS₂ and 13 Å of amorphous Al₂O₃, with no vacuum. The periodic stack alternates unstrained monolayer MoS₂ with amorphous Al₂O₃, whose outermost O atoms are 11 Å apart, across van der Waals gaps. The oxide's faces have 2.9 hydroxyl groups per nm². The oxide was melted and quenched alone, between flat walls, on the learned potential NEP89, and then annealed on the learned potential PET-MAD, while a restraint kept the film from polarising along the normal. This one was chosen from 8 that r²SCAN+rVV10 relaxed, by their energies, gaps, built-in fields and odd coordinations. r²SCAN+rVV10 aged it by keeping whichever of 168 local disturbances lowered it, and relaxed its atoms and its period. It is one model of many possible local structures. The disorder of so small a cell leaves a built-in field of about 0.4 V/nm in the film, in HSE06, which shifts its levels with depth.", "method": "Plane-wave PAW DFT in our DFT code, with waves that fade out about a cutoff of 510 eV and end at 561, the one k-point (¼, ¼, ¼) and 0.01 eV of Gaussian smearing. A model of springs sketched routes for this step, with its possible partners and the sides from which they meet. A learned potential followed those, and proposed 3 routes. The meta-GGA r²SCAN took a single point at each one's top, and relaxed the ends of each, with all atoms free in a fixed lattice. It ran a climbing-image nudged elastic band of five inner images on 2 of them, and the one with about the lowest top is given, with a preference for the named bonds and for low ends. The values in the screened hybrid HSE06, the double range-separated hybrid HISS and the GGA RPBE are single points on r²SCAN's structures. In this stack r²SCAN has rVV10 and HSE06 has D3(BJ), and the others have no dispersion. The periodic images of each stage's fitted dipole are removed by this study's own model of layered dielectrics. In the model that corrects for periodic images, the sheet has its bulk crystal's permittivities over one layer's spacing, and a further 0.6 Å of vacuum, with smoothed edges, parts it from the insulator on each side. That width was fitted to the far atoms' potentials in 58 charged states of such stacks with glasses, and in five with h-BN. Every functional's start, top and end were solved with a search for lower electronic states. This is one step at one site of one model, and another mechanism can be lower. The energies have no vibrations, tunnelling or temperature.", "known_errors": "Against 10 measured activation energies of H₂'s reaction with dangling bonds and of the H's loss, with zero-point terms, HSE06 was 0.35 eV off on average (16% of their size). That missed our marks, but beat predicting no change between like cases. The others' mean misses were: HISS 0.36 eV (17%), r²SCAN 0.39 eV (18%). At the Si and Ge of a channel, its barriers counted from H₂ in the gas were on average 0.33 eV too low (21%), and its energies to free an H atom 0.48 eV too high (18%). Some of the measured barriers count from H₂ dissolved in the oxide, which could move that first error by 0.1 eV (6%) either way. Those are all in Si, SiGe, SiC or SiO₂, and no other material's, passivant's or step's energy was checked. In 162 cases drawn at random, a wider search from another seed found a top over 0.1 eV lower in r²SCAN for 11, by up to 1.05 eV (65% of its barrier). In 124 cases, VASP's r²SCAN barrier on the same structures differed by 0.01 eV on average (0.9%). A site alone was relaxed once from the clean stack's structure, with no search for lower forms. ", "notes": ["In r²SCAN the program warned that an end may lie above its minimum, which would make the barrier from it too low.", "In r²SCAN an atom over 5 Å away moves by over 0.4 Å between the ends, so the energies may include a change in the stack itself.", "In r²SCAN the path passes a well of at least 0.37 eV, so it is more than one step, and only one of its tops was climbed.", "The hybrids' values are single points on r²SCAN's path.", "In HSE06, r²SCAN and RPBE the start has two electrons in the stack's own bands, or on atoms further from the site. Its energy then may depend on this thin cell, so no barrier or reaction energy uses it.", "In HSE06, HISS, r²SCAN and RPBE the top has an electron in the stack's own bands, or on atoms further from the site. Its energy then may depend on this thin cell, so no barrier or reaction energy uses it.", "In HISS the start has an electron in the stack's own bands, or on atoms further from the site. Its energy then may depend on this thin cell, so no barrier or reaction energy uses it."], "conventions": "The reaction energy is the end's less the start's. Each is this route's own local minimum, with the reactants or the products side by side, and their lowest form can lie well under it. Atoms keep their numbers in the clean stack, but for added ones and the site's own H, which follow those, and z runs across the layers. Each near atom is given in one periodic image, so a bond may cross the cell's edge. An IAO charge is an atom's charge in our DFT code's intrinsic atomic orbitals.", "bonds_in_r²SCAN": {"broken": ["Al49–O129", "Al58–O141", "Al75–O133", "Al82–O137", "Al99–O135", "H211–H212"], "formed": ["Al64–O137", "Al82–H211", "Al82–H212", "Al88–H212", "Al90–H211", "Al102–O137", "Al108–O135"]}, "eV over the neutral site alone and H₂ in the gas": {"end": {"HSE06": -0.8, "HISS": -0.76, "r²SCAN": -0.77, "RPBE": -0.2}}, "paths": {"r²SCAN": {"distance_along_it_angstrom": [0.0, 2.53, 6.15, 9.71, 16.18, 17.97, 20.44], "uncorrected_energy_eV": [0.0, 0.49, -0.79, -0.78, -0.79, -0.42, -0.82], "lengths_angstrom": {"Al49–O129": [2.12, 2.12, 2.11, 2.5, 2.44, 2.13, 2.5], "Al58–O141": [2.06, 2.11, 2.79, 2.88, 2.85, 2.78, 2.84], "Al64–O137": [2.74, 2.69, 2.59, 2.12, 2.28, 2.63, 2.15], "Al75–O133": [2.05, 2.11, 2.15, 2.28, 2.38, 2.33, 2.39], "Al82–O137": [1.81, 1.84, 2.07, 2.92, 2.91, 1.92, 2.92], "Al82–H211": [2.45, 2.76, 1.98, 1.85, 1.84, 2.96, 1.85], "Al82–H212": [2.87, 3.05, 3.26, 1.79, 1.82, 2.57, 1.79], "Al88–H212": [3.26, 1.94, 1.65, 1.72, 1.72, 1.64, 1.73], "Al90–H211": [2.11, 1.95, 1.68, 1.68, 1.71, 1.62, 1.71], "Al99–O135": [1.96, 1.96, 1.99, 2.88, 2.78, 2.0, 2.87], "Al102–O137": [2.52, 2.51, 2.44, 2.17, 2.2, 2.5, 2.18], "Al108–O135": [2.55, 2.53, 2.48, 2.09, 2.18, 2.5, 2.14], "H211–H212": [0.77, 0.98, 2.44, 2.09, 2.08, 2.18, 2.08]}}}, "hydrogen's_vibrations_in_r²SCAN": {"moving_atoms_with_all_others_held": ["H211", "H212"], "harmonic_modes_per_cm": {"start": [252, 385, 423, 496, 944, 3994], "top": [228, 651, 760, 904, 1007, 1137], "end": [641, 751, 1067, 1337, 1531, 1684]}, "note": "The top's unstable mode needs atoms that are held here, so it isn't among these, and the top's zero-point term keeps a mode too many.", "zero_point_energy_to_add_eV": {"barrier": {"H": -0.112, "D": -0.079}, "reverse_barrier": {"H": -0.144, "D": -0.102}, "reaction_energy": {"H": 0.032, "D": 0.023}}}, "electrons_in_HSE06": {"gap of monolayer MoS₂, eV": 2.12, "start": {"iao_charges": {"H211": -0.01, "H212": 0.09, "Al82": 1.32, "Al90": 1.4, "Al88": 1.37}, "hirshfeld_spins": {"Mo6": -0.53, "Mo9": 0.29, "Mo1": -0.28, "Mo26": 0.22}}, "top": {"iao_charges": {"H211": -0.09, "H212": -0.04, "Al82": 1.33, "Al90": 1.2, "Al88": 1.23}, "hirshfeld_spins": {"Mo6": -0.24, "Mo26": -0.22, "Al90": 0.21, "H212": 0.16}}, "end": {"iao_charges": {"H211": -0.27, "H212": -0.26, "Al82": 1.18, "Al90": 1.2, "Al88": 1.25}, "localised orbitals over the valence edge of monolayer MoS₂": [{"eV": -0.43, "spin": "both", "filling": 1.0, "largest_shares": {"H212": 0.1, "H211": 0.1, "O136": 0.05, "Mo45": 0.03}}]}}, "ends_in_r²SCAN": {"start": [{"atom": "H211", "bonds_angstrom": {"H212": 0.767}}, {"atom": "H212", "bonds_angstrom": {"H211": 0.767}}, {"atom": "Al82", "bonds_angstrom": {"O136": 1.692, "O154": 1.743, "O137": 1.807, "O124": 1.825}, "bond_angles_degrees": [92.4, 99.1, 101.8, 111.4, 114.7, 128.0]}, {"atom": "Al90", "bonds_angstrom": {"O152": 1.659, "O115": 1.695, "O146": 1.776}, "bond_angles_degrees": [105.8, 125.3, 128.1]}, {"atom": "Al88", "bonds_angstrom": {"O140": 1.766, "O127": 1.782, "O167": 1.807, "O124": 1.827}, "bond_angles_degrees": [84.8, 97.0, 102.5, 106.0, 120.9, 148.1]}], "end": [{"atom": "H211", "bonds_angstrom": {"Al90": 1.706, "Al82": 1.855}, "bond_angles_degrees": [114.4]}, {"atom": "H212", "bonds_angstrom": {"Al88": 1.726, "Al82": 1.793}, "bond_angles_degrees": [102.7]}, {"atom": "Al82", "bonds_angstrom": {"O136": 1.724, "H212": 1.793, "O154": 1.806, "H211": 1.855, "O124": 1.872}}, {"atom": "Al90", "bonds_angstrom": {"H211": 1.706, "O152": 1.717, "O115": 1.742, "O146": 1.874}, "bond_angles_degrees": [88.5, 102.0, 102.4, 112.6, 114.1, 131.5]}, {"atom": "Al88", "bonds_angstrom": {"H212": 1.726, "O140": 1.792, "O127": 1.82, "O124": 1.839, "O167": 1.879}}]}, "near_atoms_in_r²SCAN_angstrom": {"start": {"H212": [-1.45, -0.55, 0.24], "H211": [-1.57, -0.86, 0.93], "Al88": [1.43, 0.22, 1.59], "O124": [1.36, -1.57, 1.21], "S13": [1.47, -0.05, -2.11], "O127": [1.15, 1.89, 1.04], "S43": [-1.72, -0.04, -2.13], "Al90": [-2.53, 0.92, 1.52], "O152": [-1.7, 2.17, 0.8], "Al82": [-0.05, -2.67, 1.58], "O140": [0.49, 0.33, 3.08], "Al63": [-0.26, 2.92, 1.36], "O167": [3.18, 0.67, 1.56], "O136": [-1.03, -3.5, 0.48], "O115": [-2.29, 0.26, 3.06], "O154": [-0.83, -2.23, 3.07], "Al60": [-0.86, -0.64, 3.91], "O146": [-4.04, 0.21, 0.91], "Al102": [2.73, -2.75, 1.46], "Al52": [2.92, 2.52, 1.61], "H205": [-4.27, 0.27, -0.05], "Al76": [0.86, 1.89, 4.05], "O137": [0.78, -4.08, 2.34], "Al91": [4.43, -0.48, 1.95], "O191": [2.57, -4.25, 0.53], "Al64": [-1.41, -5.07, 1.04], "Al99": [-0.68, -3.95, 3.91], "Al85": [-5.24, -0.81, 1.84], "O129": [-1.76, -5.02, 2.85], "Al108": [2.01, -4.33, 3.76], "Al75": [-1.78, 2.2, 6.3], "O135": [-0.01, 5.3, 4.51], "Al49": [-3.81, 5.48, 2.56], "O133": [-0.75, 2.82, 7.96], "O141": [3.2, -1.79, -8.57], "Al58": [4.52, -2.51, 9.63]}, "top, those over 0.1 Å from the start": {"H212": [0.0, 0.0, 0.0], "H211": [-0.78, -0.13, 0.58], "Al88": [1.28, 0.26, 1.43], "S13": [1.46, -0.2, -2.03], "O127": [1.12, 2.04, 1.09], "S43": [-1.66, -0.21, -2.11], "Al90": [-2.32, 0.74, 1.39], "O152": [-1.79, 2.25, 0.85], "Al63": [-0.34, 2.98, 1.4], "O167": [3.09, 0.7, 1.48], "H205": [-4.18, 0.17, -0.05]}, "end, those over 0.1 Å from the start": {"H212": [-0.11, -0.2, 0.86], "H211": [-1.94, -1.19, 0.75], "O124": [1.54, -1.66, 1.25], "S13": [0.77, 0.24, -2.21], "O127": [1.32, 1.9, 1.07], "S43": [-2.39, 0.23, -2.2], "Al90": [-2.16, 0.4, 1.31], "O152": [-1.54, 1.9, 0.75], "Al82": [-0.31, -1.95, 1.21], "O140": [0.77, 0.32, 3.2], "Al63": [-0.19, 2.78, 1.39], "O167": [3.26, 0.57, 1.53], "O136": [-0.7, -3.47, 0.49], "O115": [-2.09, 0.2, 3.04], "O154": [-0.61, -2.1, 2.98], "Al60": [-0.65, -0.55, 3.94], "Al102": [2.61, -3.0, 1.67], "Al52": [3.07, 2.39, 1.67], "H205": [-4.29, 0.54, 0.11], "Al76": [1.09, 1.88, 4.1], "O137": [0.99, -4.29, 2.36], "Al91": [4.42, -0.65, 1.99], "O191": [2.72, -4.4, 0.52], "Al64": [-0.82, -4.93, 1.39], "Al99": [-0.44, -3.64, 3.85], "Al85": [-5.16, -0.92, 1.8], "O129": [-1.27, -5.05, 3.16], "Al108": [2.07, -4.68, 3.83], "Al75": [-1.67, 2.1, 6.16], "O135": [0.72, 4.83, 4.57], "Al49": [-3.64, 5.41, 2.55], "O133": [-0.47, 2.76, 8.12], "O141": [3.11, -1.71, -8.2], "Al58": [4.92, -2.67, 9.44]}}, "other_routes_in_r²SCAN": ["Its top lies 0.15 eV over the given one's."], "run_times": ["r²SCAN relaxation in our DFT code (210 atoms): 71 s on 16 vCPUs (AMD EPYC).", "r²SCAN single point with a search for lower states in our DFT code, 5 runs (209 to 211 atoms): 210 to 1,240 s each on 16 vCPUs (AMD EPYC, Intel Xeon, Intel Xeon 6975P-C).", "sketches of the reaction's routes from a model of springs: 5 s on 2 vCPUs (AMD EPYC).", "searches for saddles and their ends with a learned potential, and not DFT (211 atoms): 30 s on one shared H100.", "r²SCAN single point in our DFT code, 3 runs (211 atoms): 52 to 69 s each on 16 vCPUs (AMD EPYC, Intel Xeon).", "r²SCAN relaxation of a reaction's end in our DFT code, 7 runs (209 to 211 atoms): 99 to 762 s each on 16 vCPUs (AMD EPYC, Intel Xeon).", "r²SCAN elastic band in our DFT code, 2 runs (211 atoms): 730 to 3,673 s each on 16 vCPUs (Intel Xeon).", "HSE06 single point with a search for lower states in our DFT code (211 atoms): 5,385 s on 16 vCPUs (Intel Xeon 6975P-C).", "HSE06 single point with a search for lower states in our DFT code, 4 runs (209 to 211 atoms): 34 to 82 s each on one H100.", "HISS single point with a search for lower states in our DFT code, 4 runs (209 to 211 atoms): 57 to 134 s each on one H100.", "HISS single point with a search for lower states in our DFT code (210 atoms): 2,849 s on 16 vCPUs (AMD EPYC 9755).", "RPBE single point with a search for lower states in our DFT code, 5 runs (209 to 211 atoms): 51 to 645 s each on 16 vCPUs (AMD EPYC, Intel Xeon, Intel Xeon Platinum 8488C).", "r²SCAN displacements of hydrogen in our DFT code, 3 runs (211 atoms): 275 to 453 s each on 16 vCPUs (Intel Xeon)."]}